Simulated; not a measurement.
{"formula": "Na3Sr2PaO6", "space_group": "C2/m", "property": "relaxed structure and formation energy", "method": {"name": "r²SCAN", "program": "dft", "known_error": "On compounds of Pa to Cm in our tests, with or without rVV10, it missed over 50 measured formation enthalpies by 0.07 to 0.08 eV per atom and 147 volumes by 2.2% on average. Its competing phases and elements may have used any of our builds. Put on one zero, their energies agreed within 0.13 meV per atom in nine of ten, but about one magnetic run in fifty ended in another state."}, "notes": ["A learned potential took the relaxation's first steps, and DFT finished it. No distortion of lower symmetry was looked for, except any that an order of spins or orbitals brings, so the crystal may be unstable against one.", "The values with spin–orbit coupling rest on a further run, with no atom moved. All the others leave it out. With Pa to Cm we haven't tested the coupling's effect on the formation energy against measurement, and it can differ much between functionals and between programs.", "The hull is built from a list of measured and predicted phases of these elements, in the same method. Most of those were relaxed by a learned potential and then loosely by DFT, which in a few left the potential's cell as it was.", "In our tests the cohesive energies of Th to Cm missed by up to 1 eV per atom.", "A label such as Na1 counts that element's sites, in the structure's order.", "The formation energy is relative to bcc Na, fcc Sr (ferromagnetic in r²SCAN, unlike the real metal; the moments lower that metal by about 8 meV per Sr atom), tetragonal Pa and O₂ molecules.", "Our list of phases has no other structure of this formula, so none was compared.", "Few compounds of Pa have been made, so a missing competing phase is likelier than usual.", "Protactinium has no stable isotope, so this crystal is radioactive.", "Where empty 5f levels set the gap, that in r²SCAN can be far narrower than a hybrid functional's, and we haven't tested it against measurement.", "With spin–orbit coupling a gap in r²SCAN is usually too narrow, so it needn't be nearer the real one than the gap without."], "structure": {"cell": {"a": 6.207, "b": 10.796, "c": 5.908, "beta": 110.53}, "sites": [["Na", "2a", 0, 0, 0], ["Na", "4g", 0, 0.3424, 0], ["Sr", "4h", 0, 0.1673, 0.5], ["Pa", "2d", 0, 0.5, 0.5], ["O", "4i", 0.2748, 0, 0.7146], ["O", "8j", 0.2206, 0.3525, 0.7221]], "relaxed_in": "r²SCAN", "before_relaxation": {"source": "a calculated one from the Alexandria database", "space_group": "C2/m", "cell": {"a": 6.254, "b": 10.888, "c": 5.998, "beta": 110.29}, "sites": [["Na", "2a", 0, 0, 0], ["Na", "4g", 0, 0.3445, 0], ["Sr", "4h", 0, 0.1674, 0.5], ["Pa", "2d", 0, 0.5, 0.5], ["O", "4i", 0.2744, 0, 0.7124], ["O", "8j", 0.2188, 0.353, 0.7193]]}}, "values": {"formation_energy_eV_per_atom": -2.819, "energy_above_hull_meV_per_atom": 0, "cohesive_energy_eV_per_atom": 5.34, "band_gap_eV": 3.87, "gap_is_direct": false, "least_direct_gap_eV": 3.89, "density_g_per_cm3": 5.12, "volume_Å3_per_atom": 15.45, "magnetic_order": "none", "formation_energy_with_spin_orbit_eV_per_atom": -2.829, "band_gap_with_spin_orbit_eV": 3.6, "least_direct_gap_with_spin_orbit_eV": 3.6, "dimensions_of_bonding": 3, "is_polar": false, "nearest_neighbours_Å": {"Pa–O": 2.19, "Na–O": 2.46, "Sr–O": 2.5}, "neighbours": {"Na1": "6 O (4 at 2.50 and 2 at 2.79 Å) [NaO₆ octahedron, uneven bonds, angles 79 to 101°]", "Na2": "6 O (2 at 2.46, 2 at 2.48 and 2 at 2.85 Å) [NaO₆ octahedron, uneven bonds, angles 80 to 96°]", "Sr": "6 O (2 at 2.50 and 4 at 2.52 Å) [SrO₆ octahedron, angles 74 to 99°]", "Pa": "6 O (2 at 2.19 and 4 at 2.21 Å) [PaO₆ octahedron]", "O1": "1 Pa at 2.19 Å, 3 Na (2 at 2.46 and 1 at 2.79 Å) and 2 Sr at 2.50 Å", "O2": "1 Pa at 2.21 Å, 3 Na (1 at 2.48, 1 at 2.50 and 1 at 2.85 Å) and 2 Sr at 2.52 Å"}, "shortest_distances_of_other_pairs_Å": {"Na–Na": 3.4, "Na–Pa": 3.41, "Na–Sr": 3.46, "Sr–Sr": 3.58, "Sr–Pa": 3.59}, "lowest_mixture_of_other_formulas": [{"formula": "Na3PaO4", "space_group": "Fmmm", "share_of_atoms": 0.667, "formation_energy_eV_per_atom": -2.733, "structure_is_by_analogy": true}, {"formula": "SrO", "space_group": "Fm-3m", "share_of_atoms": 0.333, "formation_energy_eV_per_atom": -2.976, "structure_is_from": "the Materials Project"}], "energy_above_that_mixture_meV_per_atom": -5}, "notes_on_the_results": {"notes": ["Through its 6 O, each Na shares edges with 6 Na, 4 Sr and 2 Pa, and corners with 4 Sr and 2 Pa. Through its 6 O, Sr shares edges with 6 Na, 3 Sr and 3 Pa, and corners with 6 Na. Through its 6 O, Pa shares edges with 6 Na and 6 Sr, and corners with 6 Na.", "The relaxed crystal is itself among the listed phases, one from Alexandria.", "No moments survive from a start with parallel spins.", "The band gap is indirect, from a point near k = (0.74, 0, −0.29) to a point near k = (0.63, 0, −0.48). At their nearest, the two edges' k-points lie 0.28 Å⁻¹ apart. The least direct gap lies at a point near k = (0.23, 1, 0.34). Here k is in the reciprocal axes of the conventional cell."]}, "run_times": {"relaxation_and_ground_state": ["The learned potential PET-MAD, first guess at the structure, which DFT may not use (12 atoms): 10 s on 4 vCPUs (Intel Xeon).", "r²SCAN single point, 3 runs (12 atoms): from 12 s (36 k-points) to 22 s (252 k-points) on 4 vCPUs (Intel Xeon), summing to 48 s.", "r²SCAN relaxation (12 atoms, 60 k-points, 6 steps): 18 s on 4 vCPUs (Intel Xeon).", "r²SCAN single point with band energies (12 atoms, 60 k-points, bands at 96 k-points): 5 s on 16 vCPUs (Intel Xeon).", "r²SCAN single point with band energies, 2 runs (12 atoms, 60 k-points): 12 s (bands at 44 k-points) and 20 s (bands at 26 k-points) on 4 vCPUs (Intel Xeon).", "r²SCAN+SOC single point with band energies, 2 runs (12 atoms, 36 k-points): 11 s (bands at 12 k-points) and 21 s (with a search for the band edges over many further k-points) on 16 vCPUs (Intel Xeon).", "Together these used 17 vCPU-minutes."]}}